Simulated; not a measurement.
{"fragment": "Ta(CH3)2(NH)", "formula": "TaC2H7N", "face": "ε-TaN(10-11)", "about": "Part of a network of reactions for the thermal atomic layer deposition of TaN on itself. The slab was cut from the crystal at rev-vdW-DF2's lattice (a = 5.210, c = 2.913 Å), and is 9.2 Å thick, with its lowest 58% of atoms held and N outermost. In rev-vdW-DF2 it had the lowest surface energy of 12 endings with the film's own formula, of 4 low-index faces that aren't polar, each in its smallest cell. In rev-vdW-DF2's tests of this slab with Cl, CO and an adatom, a finer k-mesh than the energies' moved an energy of adsorption by up to 0.02 eV (0.7%), a wider cell (where the site was the same) by 0.006 eV (0.3%), and more held layers by 0.03 eV (1.1%), where the percentages are of those energies' mean size. Vibrations are taken on a rigid slab, so by the reduced mass the stretch of a bond to one of its N, other than H's, can be a quarter or more too low. The film is taken to be this form of the crystal, though it may grow in another, or be amorphous.", "method": "Plane-wave PAW DFT. rev-vdW-DF2 made the structures and vibrations, from starts that learned potentials proposed, and r²SCAN+rVV10, optB88-vdW and RPBE are single points on those structures. optB88-vdW is close kin to rev-vdW-DF2, so their agreement shows little, and RPBE has no dispersion, so it binds large fragments too weakly. A star marks what is adsorbed. Each fragment is alone in its cell on a clean face, where a film that grows is crowded and rough. Energies are electronic, with no zero-point energy unless they say so. The slab is Ta48N48, with its lowest 56 atoms held, in a cell of 1.12 nm² by 27.5 Å, with a dipole correction. Its k-mesh is 2×2 shifted for structures and 3×3 shifted for energies, which are extrapolated from a Gaussian smearing of 0.2 eV. Each energy had a search for lower electronic states. rev-vdW-DF2's also tested for a magnet, and the other methods have spin only where it found one. Free molecules and solids were relaxed in rev-vdW-DF2 too, in cells and meshes of their own, and each method has one cutoff for them and the slab. Atoms count as bonded within 1.22 times the sum of their covalent radii plus 0.1 Å, and hollows of different stacking aren't told apart. Wavenumbers are with the slab held still, so by the reduced mass the stretch of a bond to one of its atoms is too low, by up to about half where that atom is much the lighter.", "search": "The learned potential PET-MAD relaxed 112 starts, which were made by docking it at random sites. It then tried 64 changes to the lowest. Another learned potential relaxed 144 more starts. DFT relaxed 4 of the proposed structures.", "known_errors": ["Against 9 binding energies of H, O and small molecules on Ru, Rh and Ir, derived from measurements, the mean absolute error was 0.33 eV (29% of the mean size) in rev-vdW-DF2, 0.49 (43%) in r²SCAN+rVV10, 0.33 (29%) in optB88-vdW and 0.29 (25%) in RPBE. In rev-vdW-DF2, all of them were too strong. RPBE's error is mostly that of NH₃ and two alkanes, which it binds too weakly or not at all. In rev-vdW-DF2, 7 differences between them of over 0.2 eV (0.61 on average) were 25% off, and 100% had the right sign. So rev-vdW-DF2 missed our pass mark (0.2 eV and 25%, with differences under 50% off and 85% right in sign). Trends between faces are barely tested. No measured case had a halogen, a precursor or a large ligand, or was on Mo or a compound.", "In all 26 whole reactions that were checked against tabulated enthalpies (of metal halides, carbonyls and RuO₄), all four methods put the way from the gaseous precursor to the film too far uphill, by a mean 1.6 to 1.9 eV a molecule (47% to 57% of the mean size). Their spread doesn't show this error, and how it's shared among the steps is unknown.", "A random 75 early fragments were searched again, about three times as hard and from another seed. In rev-vdW-DF2 that found a state over 0.1 eV lower (3% of a mean formation energy) in 6 of them, by at most 0.8 eV. The larger ones among them had had about 50 to 65 starts on PET-MAD, where later ones have 112."], "first_starts_that_became_something_else_on_PET-MAD": {"Ta(CH3)(NH)* + CH3*": 2, "Ta(CH3)2* + NH*": 1, "TaH(CH2)(CH3)(NH)*": 1}, "formation_energy_eV": {"reaction": "Ta(solid) + 2 CH4(g) + NH3(g) → Ta(CH3)2(NH)* + 2 H2(g)", "rev-vdW-DF2": -1.68, "r²SCAN+rVV10": -1.92, "optB88-vdW": -1.9, "RPBE": -0.46, "range": "1.46 eV, 98% of their mean size (0.24 eV without RPBE)", "signs": "agree"}, "in_rev-vdW-DF2": {"bonded": "Ta to 1 N and 4 Ta; C to 1 Ta; H to 1 Ta; N to 2 Ta", "bonds_to_the_slab_Å": {"Ta1–N(s)": [2.12], "Ta1–Ta(s)": [2.77, 2.97, 3.34, 3.35], "C2–Ta(s)": [2.45], "H3–Ta(s)": [2.13], "N10–Ta(s)": [2.16, 2.41]}, "own_bonds_Å": {"Ta1–C2": 2.22, "C2–H3": 1.15, "Ta1–C6": 2.17, "Ta1–N10": 2.02}, "bader_charge_e": -0.45, "bader_charges_e": {"Ta1": 1.71, "C2": -0.58, "C6": -0.5, "N10": -1.46}, "work_function_eV": {"clean": 4.28, "with_it": 3.7}, "d_band_centre_of_the_bonded_atoms_when_clean_eV": 0.9, "largest_move_of_a_slab_atom_Å": 0.17, "wavenumbers_cm-1": "75 84 98 117 128 156 173 240 294 323 397 462 468 496 506 547 573 652 682 785 1126 1274 1283 1351 1361 1403 2366 2878 2892 2945 2971 2973 3302", "poses_and_their_eV_above_it_on_the_structures_mesh": [["Ta to 1 N and 4 Ta; C to 1 Ta; H to 1 Ta; N to 2 Ta", 0.0], ["Ta to 2 N and 4 Ta; C to 1 Ta; H to 1 Ta; N to 2 Ta", 0.41]], "structure_Å": "Ta1 0.00 0.00 1.32; C2 -1.10 -1.86 1.83; H3 -1.34 -2.89 1.36; H4 -0.49 -2.16 2.71; H5 -2.10 -1.54 2.17; C6 1.66 0.68 2.53; H7 1.41 1.56 3.16; H8 1.95 -0.15 3.21; H9 2.55 0.93 1.92; N10 -1.37 1.44 0.94; H11 -2.06 1.77 1.64; Ta(s) 0.85 0.28 -1.30; Ta(s) -2.59 0.30 -0.79; Ta(s) -0.45 2.78 -0.48; Ta(s) -0.49 -2.30 -0.50; N(s) 1.23 -1.26 0.13"}, "run_times": ["a search for a fragment's poses with the learned potential PET-MAD (107 atoms): 1,170 s on 16 vCPUs (Intel Xeon).", "relaxations with a learned potential, and not DFT (107 atoms): 31 s on one shared H100.", "rev-vdW-DF2 relaxation of a slab, 5 runs (96 to 107 atoms): 72 to 762 s each on 16 vCPUs (AMD EPYC, Intel Xeon).", "rev-vdW-DF2 single point on a slab, with a search for lower electronic states, 2 runs (96 atoms): 88 to 674 s each on 16 vCPUs (AMD EPYC, Intel Xeon).", "r²SCAN+rVV10 single point on a slab, with a search for lower electronic states, 2 runs (96 to 107 atoms): 280 to 412 s each on 16 vCPUs (AMD EPYC).", "optB88-vdW single point on a slab, with a search for lower electronic states, 2 runs (96 to 107 atoms): 122 to 127 s each on 16 vCPUs (AMD EPYC, Intel Xeon).", "RPBE single point on a slab, with a search for lower electronic states, 2 runs (96 to 107 atoms): 103 to 156 s each on 16 vCPUs (Intel Xeon).", "a run of the DFT code that needed more memory (107 atoms): 996 s on 16 vCPUs (AMD EPYC).", "rev-vdW-DF2 single point on a slab, with a search for lower electronic states (107 atoms): 439 s on 32 vCPUs (AMD EPYC).", "rev-vdW-DF2 force constants of an adsorbate by finite differences in the DFT code, 2 runs (107 atoms): 776 to 3,897 s each on 16 vCPUs (AMD EPYC, Intel Xeon)."]}